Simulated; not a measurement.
{"formula": "Ca2Au3Ga", "space_group": "Pmm2", "property": "orbital make-up of the electronic states", "method": {"name": "r²SCAN, with Löwdin's projections of the states", "program": "our DFT code", "known_error": "In our tests on 61 crystals, our DFT code and VASP agreed within 0.05 eV on a centre and 1 point on a share nine times in ten, but another choice of orbitals often changes a share by 10 to 60% of itself, and typically moves a centre by 0.1 eV, or by 0.3 for an early metal's d and 0.7 for a metal's p."}, "notes": ["Our DFT code projects the states on free atoms' orbitals, made orthogonal by Löwdin's method, and our own script averages over energy, so counts and shares are approximate.", "A shell's centre is the mean energy of the middle 80% of its filled states, over all its element's atoms, and its marks are the means around their 10% and 90% points. Its count includes its share of the bonds, so a formally empty shell has one too.", "Energies are from the Fermi level, and states are counted down to −12 eV, or −17 for Ga 4s and Ga 4p. A shell may have gaps between its marks, so its centre is a mean and needn't be a level. Weight in a distant band can pull a mark far out, and the centre too.", "Densities of states are of both spins, and are converged to about 5%, except beside narrow peaks and in dips. Those at the Fermi level are averaged over about 0.1 eV, so beside a steep edge they take in its tail.", "The rest of the states lies in shells that aren't named, such as most elements' outer s, or in no orbital, as between the atoms. Most metals' empty p shells aren't projected on, so their neighbours' counts and shares take in part of that weight.", "The empty d shell of Ca is projected on for the shares, and not for the counts.", "The d shell of Ca is wide enough to take in part of the neighbours' states, so its weight at the Fermi level can be too high.", "These states are calculated without spin–orbit coupling, which would split Au 5d."], "caution": "The crystal's structure or ground state is in some doubt; see the notes after the results.", "structure": {"cell": {"a": 3.658, "b": 4.564, "c": 8.003}, "sites": [["Ca", "1a", 0, 0, 0], ["Ca", "1b", 0, 0.5, 0.4739], ["Au", "1c", 0.5, 0, 0.3277], ["Au", "1c", 0.5, 0, 0.6737], ["Au", "1d", 0.5, 0.5, 0.1304], ["Ga", "1d", 0.5, 0.5, 0.8107]], "relaxed_in": "r²SCAN", "starting_structure": "a calculated one from the Alexandria database"}, "values": {"filled_shells": {"Au 5d": {"electrons_per_atom": 9.8, "centre_eV": -4.65, "lower_mark_eV": -5.8, "upper_mark_eV": -3.4}, "Ga 4s": {"electrons_per_atom": 1.5, "centre_eV": -6.31, "lower_mark_eV": -8.4, "upper_mark_eV": -1.7}, "Ga 4p": {"electrons_per_atom": 2.7, "centre_eV": -2.48, "lower_mark_eV": -5.8, "upper_mark_eV": -0.2}}, "states_at_the_fermi_level_per_eV_per_atom": 0.52, "mean_states_per_eV_per_atom_in_ranges_from_the_fermi_level": {"−1.5 to 0 eV": 0.34, "−0.3 to 0 eV": 0.52, "0 to 0.3 eV": 0.45, "0 to 1.5 eV": 0.43}, "shares_at_the_fermi_level_percent": {"Ga 4p": 32, "Ca 3d": 28, "Au 5d": 7, "Ga 4s": 2, "the rest": 31}, "states_at_the_fermi_level_per_eV_per_atom_of_its_element": {"Ca 3d": 0.43, "Au 5d": 0.071, "Ga 4s": 0.063, "Ga 4p": 1.0}}, "ground_state": {"method": "r²SCAN", "program": "our DFT code", "energy_above_hull_meV_per_atom": 17, "magnetic_order": "none"}, "notes_on_the_results": {"notes": ["Within 1.5 eV of the Fermi level the density of states, per eV and atom and averaged over about 0.1 eV, is highest (0.55) at −0.10 eV. Within 1.5 eV of the Fermi level it is lowest (0.23) at −1.20 eV.", "The remaining notes are on the crystal's structure and ground state.", "Another structure of this formula, one built by analogy with a form of Ca₂Au₃Zn, in space group Cm, lies 15 meV per atom below the crystal."]}, "run_times": {"this_property": ["Our DFT code, r²SCAN single point with density of states, 2 runs (6 atoms, 400 k-points, 2,160-point k-mesh for the density of states): 29 to 35 s each on 16 vCPUs (AMD EPYC).", "Of these, the runs added for the analysis of the shells (methods run: r²SCAN) used 9.3 vCPU-minutes.", "Of these, the runs added for the analysis of the Fermi level (methods run: r²SCAN) used 7.7 vCPU-minutes.", "A calculation may also rest on runs that weren't added for it."]}}